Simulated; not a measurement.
{"formula": "MoTe2", "space_group": "P6_3/mmc", "property": "a dopant's or impurity's charge states, levels and formation energy", "of": {"defect": "Mg on Mo's site"}, "series": ["Guests on Mo's site in MoTe2 (P6_3/mmc)", "Mg on Mo's site in different crystals"], "results": {"r²SCAN+rVV10": {"method": {"name": "r²SCAN+rVV10 supercell at one k-point, searched from several starting structures in PBEsol, corrected for its size, and set against HSE06's band edges, with the energies of the states that are stable or nearly so from a larger supercell of 114 atoms at four k-points", "program": "VASP 6.6.1 for the supercells and the alignment of the band edges, and our DFT code for the host's permittivities, gap in HSE06 and competing phases, with our own scripts for the search, the relaxations and the size correction", "known_error": "As it's run here, against 16 measured levels of s and p elements on a site (12 in Si or Ge), this method was 0.09 eV off on average, or 7% of the gap (34% at worst), where guessing mid-gap is 31% off. That passed our mark. It gave no value for 2 more. The tests of the method as it's run here weren't blind: the calculation, and our rules for which values count, were refined after results on those cases had been seen, though nothing was fitted to them. Formation energies were checked only for 8 interstitial 3d metals in Si, and were 0.43 eV (16%) from measured ones on average, and mostly too low.", "formation_energies": "They are VASP's, all shifted by under 0.01 eV, which is our DFT code's difference from it on single points at a charge of −1, each with its own elements. That is because VASP's PAW files here are lighter."}, "values": {"host_band_gap_in_HSE06_eV": 1.19, "stable_charges": [1, 0, -1, -2], "further_charges_may_be_stable": true, "transition_levels": [{"charges": "+1/0", "above_valence_band_eV": 0.13, "below_conduction_band_eV": 1.06}, {"charges": "0/-1", "above_valence_band_eV": 0.36, "below_conduction_band_eV": 0.83}, {"charges": "-1/-2", "above_valence_band_eV": 0.8, "below_conduction_band_eV": 0.39}], "formation_energy_with_fermi_level_at_valence_band_top_eV": {"+2": 3.18, "+1": 3.11, "0": 3.24, "-1": 3.6, "-2": 4.4}, "formation_energy_with_fermi_level_in_mid_gap_eV": 3.01, "growth_for_these_energies": {"favours_the_defect": "most", "chemical_potentials_from_elements_at_0_K_eV": {"Mg": -1.96, "Mo": -0.73}, "in_equilibrium_with": ["solid MgTe₂ from the Materials Project"]}, "unpaired_electrons": {"+1": 1, "0": null, "-1": null, "-2": 2}, "capture_of_a_carrier": {"check_of_the_relaxation_energy": {"method": "r²SCAN+rVV10 in VASP, on its own structures, corrected for each cell's size", "in_the_first_supercell_at_one_k_point_eV": 0.01, "in_114_atoms_with_four_k_points_eV": 0.05}, "charge_before": -2, "captures": "hole", "zero_phonon_line_eV": 0.8, "relaxation_energy_eV": 0.01, "mean_phonon_energy_meV": null, "huang_rhys_factor": null, "classical_barrier_to_nonradiative_capture_eV": null, "emission_peak_if_radiative_eV": 0.79, "emission_width_at_300_K_eV": 0.05}}, "bader_charges": {"method": "Bader's partition of r²SCAN+rVV10's density in our DFT code, on VASP's structures and spins, in units of e. They are usually much smaller than formal charges.", "by_the_cell's_charge": {"+1": {"guest": 1.62, "atom_that_it_replaces": 0.68, "nearest_neighbours": [{"element": "Te", "count": 6, "mean_charge": -0.5, "in_the_perfect_crystal": -0.34}]}, "0": {"guest": 1.62, "atom_that_it_replaces": 0.68, "nearest_neighbours": [{"element": "Te", "count": 6, "mean_charge": -0.53, "in_the_perfect_crystal": -0.34}]}, "−1": {"guest": 1.63, "atom_that_it_replaces": 0.68, "nearest_neighbours": [{"element": "Te", "count": 6, "mean_charge": -0.6, "in_the_perfect_crystal": -0.34}]}, "−2": {"guest": 1.63, "atom_that_it_replaces": 0.68, "nearest_neighbours": [{"element": "Te", "count": 6, "mean_charge": -0.63, "in_the_perfect_crystal": -0.34}]}, "−3": {"guest": 1.63, "atom_that_it_replaces": 0.68, "nearest_neighbours": [{"element": "Te", "count": 6, "mean_charge": -0.65, "in_the_perfect_crystal": -0.34}]}}}, "second_code": {"method": "Our DFT code repeated the stable states in r²SCAN+rVV10 as single points on VASP's structures and spins, with its own PAW files and its own energies of the elements. It then searched each for a lower electronic state, with the spin free and the atoms held. The structures, the band edges, any change in a larger supercell and any hydrogen-like estimate are taken from the first calculation, so those aren't checked.", "levels_above_valence_band": {"(+1/0)": {"VASP_eV": 0.13, "dft_eV": 0.14, "difference_as_percent_of_the_gap": 0.8}, "(0/−1)": {"VASP_eV": 0.36, "dft_eV": 0.36, "difference_as_percent_of_the_gap": -0.4}, "(−1/−2)": {"VASP_eV": 0.8, "dft_eV": 0.82, "difference_as_percent_of_the_gap": 1.3}}, "formation_energy_from_the_elements_in_mid_gap": {"VASP_eV": 1.78, "dft_eV": 1.78, "difference_as_percent": 0.1}, "search_by_charge": {"+1": "It found no state more than 0.05 eV lower.", "0": "It found no state more than 0.05 eV lower.", "−1": "It found no state more than 0.05 eV lower.", "−2": "It found no state more than 0.05 eV lower.", "−3": "It found no state more than 0.05 eV lower."}}}, "HSE06": {"method": {"name": "HSE06 supercell at one k-point, with the atoms relaxed from where r²SCAN+rVV10 left them after a search in PBEsol, and corrected for its size, with r²SCAN+rVV10's changes of energy in a larger supercell of 114 atoms at four k-points", "program": "Our DFT code, after the semilocal runs in VASP 6.6.1, with our own scripts for the search, the relaxations and the size correction", "known_error": "As it's run here, against 18 measured levels of s and p elements on a site (13 in Si or Ge), this method was 0.08 eV off on average, or 9% of the gap (36% at worst), and mostly too high, where guessing mid-gap is 32% off. That passed our mark. The tests of the method as it's run here weren't blind: the calculation, and our rules for which values count, were refined after results on those cases had been seen, though nothing was fitted to them."}, "values": {"host_band_gap_eV": 1.21, "stable_charges": null, "transition_levels": [{"charges": "0/-1", "above_valence_band_eV": null, "below_conduction_band_eV": null}, {"charges": "-1/-2", "above_valence_band_eV": null, "below_conduction_band_eV": null}]}}, "DD-RSH-CAM": {"method": {"name": "DD-RSH-CAM supercell at one k-point, with the atoms relaxed from where r²SCAN+rVV10 left them after a search in PBEsol, and corrected for its size, with r²SCAN+rVV10's changes of energy in a larger supercell of 114 atoms at four k-points", "program": "Our DFT code, after the semilocal runs in VASP 6.6.1, with our own scripts for the search, the relaxations and the size correction", "known_error": "As it's run here, against 16 measured levels of s and p elements on a site (13 in Si or Ge), this method was 0.10 eV off on average, or 10% of the gap (42% at worst), and mostly too high, where guessing mid-gap is 31% off. That passed our mark. It gave no value for 2 more. The tests of the method as it's run here weren't blind: the calculation, and our rules for which values count, were refined after results on those cases had been seen, though nothing was fitted to them."}, "values": {"host_band_gap_eV": 1.14, "stable_charges": null, "transition_levels": [{"charges": "0/-1", "above_valence_band_eV": null, "below_conduction_band_eV": null}, {"charges": "-1/-2", "above_valence_band_eV": null, "below_conduction_band_eV": null}]}}}, "agreement": "This defect has settled charges or levels only in r²SCAN+rVV10, so no other functional confirms them.", "formation_energy_from_the_elements_in_mid_gap": {"about": "The guest comes from its element at 0 K, and any atom that it replaces returns to its own, so no compound limits their chemical potentials. The Fermi level is in the middle of HSE06's gap, and each method has its own lowest charge there. The elements have r²SCAN's structures and magnetic orders in each method, but for weak moments and moves worth under 0.05 eV, and any change that r²SCAN found in a larger supercell is added in each. Unless it's noted otherwise, the r²SCAN and rev-vdW-DF2 values are VASP's, shifted by our DFT code's difference from it on single points in r²SCAN. The HSE06 value comes from the same code and supercells as its levels, with no dispersion forces. The rev-vdW-DF2 value comes from single points in VASP on r²SCAN's structures and spins, at each charge within 0.5 eV of the lowest in r²SCAN. HSE06's and rev-vdW-DF2's formation energies haven't been checked against measurements.", "r²SCAN+rVV10": {"program": "VASP, shifted towards our DFT code", "charge": -1, "energy_eV": 1.78}, "HSE06": {"no_value": "It isn't settled in this method."}, "rev-vdW-DF2": {"program": "VASP, shifted towards our DFT code", "charge": -1, "energy_eV": 1.69}, "agreement": {"on_the_sign": "they agree", "spread_eV": 0.09, "spread_as_percent_of_the_mean_size": 5}}, "explaining_quantities": {"about": "These are for the first supercell, and the charges that came out stable, except those whose energy is only an estimate. Each functional relaxes from the last one's structure, and stops once it's predicted to gain under 8 meV more (16 in r²SCAN, after its first step), so distances may be a few hundredths of an Å off its own minimum, or still the last one's. One k-point can split bonds that should be equal, by as much as 6% for a soft centre in a narrow gap, and so a splitting of that size doesn't show a real distortion. A guest's move off its site may be false too. Orbitals are Kohn–Sham ones at the supercell's one k-point, which misses the band edges, and count from that functional's own valence-band top with no correction for the cell's charge, so they aren't transition levels. The nearest atoms needn't all be bonded.", "host_band_edges_on_r²SCAN+rVV10's_structure_with_the_mean_potentials_aligned": {"r²SCAN+rVV10": {"valence_band_top_eV": 0.0, "conduction_band_bottom_eV": 0.86}, "HSE06": {"valence_band_top_eV": -0.25, "conduction_band_bottom_eV": 0.94}}, "host_static_permittivity_in_r²SCAN_principal_values": [8.9, 20.4, 20.4], "r²SCAN+rVV10": {"moments_and_shares": "within VASP's atomic spheres", "nearest_atoms_of_the_replaced_atom_Å": {"Te": [2.71, 2.71, 2.72, 2.72, 2.72, 2.72]}, "by_charge": {"+1": {"nearest_atoms_Å": {"Te": [2.79, 2.79, 2.8, 2.8, 2.9, 2.91], "Mo": [3.43, 3.44]}, "guest_off_its_site_Å": 0.28, "largest_move_of_a_host_atom_Å": 0.22, "the_cell's_moment_μB": 1, "moment_on_the_guest_μB": 0.0, "highest_filled_orbital": {"eV": -0.11, "percent_on_the_guest": 0}, "lowest_empty_orbital": {"eV": 0.06, "percent_on_the_guest": 0}}, "0": {"is_settled": false, "nearest_atoms_Å": {"Te": [2.78, 2.78, 2.79, 2.8, 2.91, 2.91], "Mo": [3.4, 3.42]}, "guest_off_its_site_Å": 0.3, "largest_move_of_a_host_atom_Å": 0.23, "the_cell's_moment_μB": 2, "moment_on_the_guest_μB": 0.0, "highest_filled_orbital": {"eV": 0.03, "percent_on_the_guest": 0}, "lowest_empty_orbital": {"eV": 0.3, "percent_on_the_guest": 1}}, "-1": {"is_settled": false, "nearest_atoms_Å": {"Te": [2.8, 2.81, 2.81, 2.81, 2.85, 2.86]}, "guest_off_its_site_Å": 0.16, "largest_move_of_a_host_atom_Å": 0.2, "the_cell's_moment_μB": 1, "moment_on_the_guest_μB": 0.0, "highest_filled_orbital": {"eV": 0.25, "percent_on_the_guest": 1}, "lowest_empty_orbital": {"eV": 0.49, "percent_on_the_guest": 0}}, "-2": {"nearest_atoms_Å": {"Te": [2.81, 2.81, 2.81, 2.81, 2.83, 2.83]}, "guest_off_its_site_Å": 0.07, "largest_move_of_a_host_atom_Å": 0.17, "the_cell's_moment_μB": 2, "moment_on_the_guest_μB": 0.0, "highest_filled_orbital": {"eV": 0.41, "percent_on_the_guest": 0}, "lowest_empty_orbital": {"eV": 0.78, "percent_on_the_guest": 0}}, "-3": {"is_settled": false, "nearest_atoms_Å": {"Te": [2.8, 2.8, 2.8, 2.8, 2.83, 2.83]}, "guest_off_its_site_Å": 0.1, "largest_move_of_a_host_atom_Å": 0.18, "the_cell's_moment_μB": 1, "moment_on_the_guest_μB": 0.0, "highest_filled_orbital": {"eV": 0.71, "percent_on_the_guest": 0}, "lowest_empty_orbital": {"eV": 1.06, "percent_on_the_guest": 0}}}}, "HSE06": {"moments_and_shares": "Hirshfeld's and Voronoi's, in our DFT code", "nearest_atoms_of_the_replaced_atom_Å": {"Te": [2.7, 2.7, 2.71, 2.71, 2.71, 2.71]}, "by_charge": {"0": {"is_settled": false, "nearest_atoms_Å": {"Te": [2.78, 2.78, 2.79, 2.79, 2.91, 2.91], "Mo": [3.4, 3.43]}, "guest_off_its_site_Å": 0.3, "largest_move_of_a_host_atom_Å": 0.21, "the_cell's_moment_μB": 2, "moment_on_the_guest_μB": 0.04, "highest_filled_orbital": {"eV": -0.07, "percent_on_the_guest": 2}, "lowest_empty_orbital": {"eV": 0.6, "percent_on_the_guest": 4}}, "-1": {"is_settled": false, "nearest_atoms_Å": {"Te": [2.82, 2.82, 2.82, 2.82, 2.85, 2.85]}, "guest_off_its_site_Å": 0.08, "largest_move_of_a_host_atom_Å": 0.16, "the_cell's_moment_μB": 1, "moment_on_the_guest_μB": 0.01, "highest_filled_orbital": {"eV": 0.24, "percent_on_the_guest": 5}, "lowest_empty_orbital": {"eV": 0.95, "percent_on_the_guest": 2}}, "-2": {"is_settled": false, "nearest_atoms_Å": {"Te": [2.81, 2.81, 2.81, 2.81, 2.83, 2.83]}, "guest_off_its_site_Å": 0.07, "largest_move_of_a_host_atom_Å": 0.19, "the_cell's_moment_μB": 2, "moment_on_the_guest_μB": 0.02, "highest_filled_orbital": {"eV": 0.42, "percent_on_the_guest": 5}, "lowest_empty_orbital": {"eV": 1.17, "percent_on_the_guest": 2}}, "-3": {"is_settled": false, "nearest_atoms_Å": {"Te": [2.8, 2.8, 2.8, 2.8, 2.82, 2.82]}, "guest_off_its_site_Å": 0.09, "largest_move_of_a_host_atom_Å": 0.2, "the_cell's_moment_μB": 1, "moment_on_the_guest_μB": 0.01, "highest_filled_orbital": {"eV": 0.74, "percent_on_the_guest": 2}, "lowest_empty_orbital": {"eV": 1.42, "percent_on_the_guest": 0}}}}, "DD-RSH-CAM": {"moments_and_shares": "Hirshfeld's and Voronoi's, in our DFT code", "nearest_atoms_of_the_replaced_atom_Å": {"Te": [2.7, 2.7, 2.71, 2.71, 2.71, 2.71]}, "by_charge": {"0": {"is_settled": false, "nearest_atoms_Å": {"Te": [2.79, 2.79, 2.79, 2.79, 2.91, 2.91], "Mo": [3.4, 3.43]}, "guest_off_its_site_Å": 0.3, "largest_move_of_a_host_atom_Å": 0.22, "the_cell's_moment_μB": 2, "moment_on_the_guest_μB": 0.04, "highest_filled_orbital": {"eV": -0.04, "percent_on_the_guest": 4}, "lowest_empty_orbital": {"eV": 0.58, "percent_on_the_guest": 4}}, "-1": {"is_settled": false, "nearest_atoms_Å": {"Te": [2.81, 2.82, 2.83, 2.83, 2.86, 2.86]}, "guest_off_its_site_Å": 0.09, "largest_move_of_a_host_atom_Å": 0.17, "the_cell's_moment_μB": 1, "moment_on_the_guest_μB": 0.01, "highest_filled_orbital": {"eV": 0.25, "percent_on_the_guest": 5}, "lowest_empty_orbital": {"eV": 0.89, "percent_on_the_guest": 2}}, "-2": {"is_settled": false, "nearest_atoms_Å": {"Te": [2.81, 2.81, 2.81, 2.82, 2.83, 2.83]}, "guest_off_its_site_Å": 0.07, "largest_move_of_a_host_atom_Å": 0.19, "the_cell's_moment_μB": 2, "moment_on_the_guest_μB": 0.02, "highest_filled_orbital": {"eV": 0.41, "percent_on_the_guest": 5}, "lowest_empty_orbital": {"eV": 1.09, "percent_on_the_guest": 2}}, "-3": {"is_settled": false, "nearest_atoms_Å": {"Te": [2.8, 2.8, 2.8, 2.8, 2.83, 2.83]}, "guest_off_its_site_Å": 0.1, "largest_move_of_a_host_atom_Å": 0.2, "the_cell's_moment_μB": 1, "moment_on_the_guest_μB": 0.01, "highest_filled_orbital": {"eV": 0.66, "percent_on_the_guest": 2}, "lowest_empty_orbital": {"eV": 1.38, "percent_on_the_guest": 0}}}}}, "structure": {"host": {"relaxed_in": "r²SCAN+rVV10", "relaxed_by": "our DFT code", "cell": {"a": 3.542, "c": 14.181}, "sites": [["Mo", "2c", "1/3", "2/3", 0.25], ["Te", "4f", "1/3", "2/3", 0.6235]], "starting_structure": "a measured one from the Crystallography Open Database"}, "defect_in_r²SCAN+rVV10": {"supercell_vectors_Å": [[10.627, 0.0, 0.0], [5.313, 9.203, 0.0], [0.0, 0.0, 14.181]], "the_16_nearest_atoms_from_the_guest_by_charge_Å": {"+1": [["Te", -0.3, 2.08, -1.84], ["Te", -0.29, 2.08, 1.84], ["Te", 1.66, -1.33, 1.83], ["Te", 1.66, -1.32, -1.83], ["Te", -2.01, -1.19, -1.73], ["Te", -2.01, -1.19, 1.73], ["Mo", 1.5, 3.08, 0.0], ["Mo", 3.43, -0.27, 0.0], ["Mo", -2.11, 3.11, 0.0], ["Mo", 1.65, -3.41, 0.0], ["Mo", -3.89, -0.16, 0.0], ["Mo", -2.06, -3.33, 0.0], ["Te", 3.25, 1.86, -1.73], ["Te", 3.25, 1.86, 1.74], ["Te", -3.77, 1.89, -1.79], ["Te", -3.77, 1.89, 1.8]], "0, not settled": [["Te", -0.31, 2.06, 1.85], ["Te", -0.31, 2.06, -1.85], ["Te", 1.64, -1.33, 1.83], ["Te", 1.64, -1.33, -1.83], ["Te", -2.02, -1.19, 1.72], ["Te", -2.02, -1.19, -1.72], ["Mo", 1.48, 3.06, 0.0], ["Mo", 3.41, -0.28, 0.0], ["Mo", -2.12, 3.1, 0.0], ["Mo", 1.65, -3.42, 0.0], ["Mo", -3.91, -0.18, 0.0], ["Mo", -2.08, -3.33, 0.0], ["Te", 3.25, 1.86, 1.72], ["Te", 3.25, 1.86, -1.72], ["Te", -3.78, 1.88, 1.79], ["Te", -3.78, 1.88, -1.79]], "-1, not settled": [["Te", -0.17, 2.12, -1.83], ["Te", 1.75, -1.21, 1.84], ["Te", -0.17, 2.12, 1.85], ["Te", 1.75, -1.21, -1.84], ["Te", -1.92, -1.12, -1.79], ["Te", -1.92, -1.12, 1.8], ["Mo", 1.59, 3.14, 0.01], ["Mo", 3.53, -0.2, 0.01], ["Mo", -1.99, 3.17, 0.01], ["Mo", 1.75, -3.31, 0.0], ["Mo", -3.76, -0.11, 0.01], ["Mo", -1.95, -3.22, 0.0], ["Te", 3.36, 1.94, -1.72], ["Te", 3.36, 1.94, 1.73], ["Te", -3.66, 1.96, -1.78], ["Te", -3.66, 1.96, 1.79]], "-2": [["Te", 1.81, -1.12, 1.83], ["Te", -0.06, 2.13, 1.83], ["Te", -0.06, 2.13, -1.83], ["Te", 1.81, -1.12, -1.83], ["Te", -1.88, -1.09, -1.81], ["Te", -1.88, -1.09, 1.81], ["Mo", 1.7, 3.2, 0.0], ["Mo", 3.63, -0.14, 0.0], ["Mo", -1.85, 3.16, 0.0], ["Mo", 1.82, -3.19, 0.0], ["Mo", -3.7, -0.07, 0.0], ["Mo", -1.9, -3.18, 0.0], ["Te", 3.45, 1.98, 1.73], ["Te", 3.45, 1.98, -1.73], ["Te", -3.58, 2.0, 1.77], ["Te", -3.58, 2.0, -1.77]], "-3, not settled": [["Te", -0.09, 2.11, 1.84], ["Te", 1.78, -1.14, -1.84], ["Te", 1.78, -1.14, 1.84], ["Te", -0.09, 2.11, -1.84], ["Te", -1.89, -1.1, 1.79], ["Te", -1.89, -1.1, -1.79], ["Mo", 1.65, 3.19, 0.0], ["Mo", 3.59, -0.18, 0.0], ["Mo", -1.87, 3.15, 0.0], ["Mo", 1.79, -3.21, 0.0], ["Mo", -3.75, -0.11, 0.0], ["Mo", -1.95, -3.21, 0.0], ["Te", 3.41, 1.96, 1.72], ["Te", 3.41, 1.96, -1.72], ["Te", -3.61, 1.98, 1.77], ["Te", -3.61, 1.98, -1.77]]}}}, "notes": {"on all the methods": ["Charges from +2 to −4 were calculated, in a supercell of 54 atoms whose images lie 10.6 Å apart. There, at one mean-value k-point, away from Γ, VASP relaxed 76 defect structures with PBEsol, and then, with r²SCAN+rVV10, the best at each charge that the defect held. A relaxation stops, often at its first step in the second functional, once it is predicted to gain under 4 meV more in the first or 8 meV in the second (16 after its first step), and that gain is counted. One that runs out of steps may have up to 50 meV left. The size correction (after Kumagai and Oba) uses a static permittivity of 9 to 20 by axis. That correction takes the crystal as uniform, and served for the search's comparisons of sites, structures and spins in PBEsol and r²SCAN+rVV10, and for relaxation energies. For the formation energies and levels it was then replaced, in each functional and supercell, by a like correction for a Gaussian charge in a stack of dielectric slabs, one for each layer, with 0.5 Å of vacuum between them and the same overall permittivities. That includes a dipole across the nearest gap between layers, whose size was matched to the far atoms' potentials. None of the tests against measurements used the slabs. Of the structures in PBEsol, 36 began from random distortions, at charges of +2, +1, 0, −1, −2, −3 and −4. Where PBEsol left other forms near the best there, the lowest few were relaxed in r²SCAN+rVV10 too. That stage, with its finds carried to nearby charges, lowered the first supercell's own state by 0.07 eV at +1. Since the first supercell's size can decide between close structures, three more of them, at charges of +2, +1 and 0, were relaxed in r²SCAN+rVV10 in a larger one too. Of those, one gave no usable energy. No clearly lower state came of that.", "Only the nearest neighbours are listed, so longer bonds may be left out.", "Every value leaves out spin–orbit coupling, which in r²SCAN+rVV10 hardly changes the host's gap.", "The host was relaxed with its symmetry kept. On a coarser k-mesh that both codes took, VASP's gap with the supercell's PAW files differs from our DFT code's in HSE06 by −0.004 eV (−0.3%), and in DD-RSH-CAM by +0.008 eV (+0.7%).", "DD-RSH-CAM's share of exact exchange comes from the electronic permittivity in r²SCAN, and wasn't made self-consistent. Fitted to the screening in the random-phase approximation on r²SCAN's bands, its inverse range is 1.32 Å⁻¹.", "The search can still miss a lower structure. In 91 settled defects of a random sample, twelve further random starting structures at each charge that they held lowered the least energy at some Fermi level by over 0.1 eV in 11, in r²SCAN's first supercell. The median of those falls was 0.4 eV (17% of the gap), and the largest 1.9 eV. Counting unstable charges too, 27 of 424 states fell by over 0.1 eV. This record's values include no such further random structures.", "At a charge of +1, the stage with random starts replaced the search's earlier state, for a gain of under 0.5 eV. That earlier state may not have gone on to any larger supercell or hybrid, where it could be the lower. ", "To scale any error here, 0.1 eV is 8.4% of this crystal's gap in HSE06. The tests and other runs of ours that the methods' notes cite mostly used earlier builds of the programs."], "on r²SCAN+rVV10": ["Aligned by the mean electrostatic potential, HSE06's valence-band top lies 0.25 eV below r²SCAN+rVV10's, and its conduction-band bottom 0.08 eV above r²SCAN+rVV10's, whose gap is 0.86 eV with the supercell's settings. Unless it is said below, a deep level stays put while those edges move, so its depth changes by that edge's shift.", "With r²SCAN+rVV10, VASP also relaxed the states that are stable or nearly so in a larger supercell, of 114 atoms whose images lie 15.4 Å apart, and corrected them likewise. That changed their energies by +0.27 eV at +2, +0.20 eV at +1, +0.02 eV at 0, −0.20 eV at −1, −0.15 eV at −2 and −0.21 eV at −3. In that cell they and the perfect crystal were last relaxed with four k-points in place of one, which by itself changed their energies by up to 0.04 eV. The results include those changes, while the structures and the relaxation that follows a capture are the first cell's. Any other charge takes the change of the nearest one that was repeated. Counting from the valence-band top, the first cell alone gave (+1/0) at 0.31 eV; (0/−1) at 0.58 eV; (−1/−2) at 0.75 eV; (−2/−3) at 1.17 eV. Not all of that is settled. A still larger cell might move (+1/0), (0/−1) and the formation energy by up to as much again, either way.", "At a charge of −2, with two unpaired electrons and 73% of the atoms' spin on four Mo, it has 6 Te at 2.82 Å, where Mo had 6 Te at 2.72 Å. At a charge of −1, with one unpaired electron and 68% of the atoms' spin on three Mo, it has 6 Te at 2.80 to 2.86 Å, where Mo had 6 Te at 2.72 Å. At a charge of −3, with one unpaired electron and 80% of the atoms' spin on five Mo, it has 6 Te at 2.80 to 2.83 Å, where Mo had 6 Te at 2.72 Å. At a charge of 0, with two unpaired electrons and 55% of the atoms' spin on three Mo, it has 6 Te at 2.78 to 2.91 Å, where Mo had 6 Te at 2.72 Å, and lies 0.3 Å off the site. At a charge of +1, with one unpaired electron and 42% of the atoms' spin on two Te, it has 6 Te at 2.79 to 2.91 Å, where Mo had 6 Te at 2.72 Å, and lies 0.3 Å off the site.", "At a charge of −2 the defect can capture a hole from the valence-band top, which frees 0.80 eV. The atoms then move, by 2.0 amu^½ Å in mass-weighted distance, and give 0.01 eV to phonons, so the emission peaks at 0.79 eV. They relax too little within the cell for the phonons' energy to be told from noise, but by a classical estimate the band is 0.05 eV wide at half its height at 300 K. The two states' parabolas cross 15.6 eV up, which is the classical barrier to capture without light. Any error in HSE06's gap passes into these energies. With so little relaxation the barrier can't be told from noise either. In our tests of an earlier version of this method in GaN, emission peaks were 0.15 to 0.9 eV too low, or 4 to 26% of its gap.", "Each layer's mean position in its plane was held, since in a supercell one defect can make whole layers slide, as it couldn't in a large crystal. The spin isn't settled, since in the first supercell, with four unpaired electrons the charge of 0 lies only about 0.02 eV higher than with two; and with three unpaired electrons the charge of −1 lies only about 0.02 eV higher than with one.", "At a charge of −3 the last electron lies on the host, is repelled by the defect, and is bound by less than the conduction-band bottom moves from r²SCAN to HSE06, so that charge isn't counted. Whether a charge more negative than −2 is stable isn't known, since that turns on an energy that this method can't give.", "These numbers aren't settled, and are only for information. With the Fermi level at the valence-band top, the formation energy came out at 5.51 eV at a charge of −3 and 7.06 eV at −4. Counted from the valence-band top, the runs put the level (−2/−3) at 1.11 eV.", "At a charge of +2, where it isn't stable, the last carriers may be the band's own, which only so small a cell holds near the defect. The level (+1/0) lies inside r²SCAN's own valence band, and would leave the gap if it moved with that edge to HSE06's. The charge 0 is stable by only 0.12 eV, which is within this method's error, so it may not be stable at all.", "The chemical potentials rest on energies at 0 K in r²SCAN+rVV10, by our DFT code, of the elements, the host and any competing phases, each relaxed within its symmetry and searched for lower magnetic states in small cells. Those phases were picked from lists of known and predicted crystals by earlier calculations and learned potentials' estimates, so one may have been missed. Unmeasured cells that seem to be only the host with a little of the guest weren't counted.", "The formation energy depends only on the difference between the two chemical potentials, and other pairs may give the same."], "on HSE06": ["Our DFT code then relaxed the perfect cell and nine of the defect's structures in HSE06, on the same lattice but without dispersion forces. The perfect cell's atoms moved by up to 0.02 Å, which gained 0.13 eV, and the defect's structures were given the same moves beforehand. The valence-band top and the gap of 1.21 eV are HSE06's by our DFT code for the crystal's own cell, whose atoms were relaxed likewise, but on a k-mesh and with its symmetry kept. That widened the gap by 0.02 eV.", "A charge of −3 isn't counted, since in r²SCAN the last carrier at −3 lies on the host, and is repelled by the defect.", "At each structure's end our DFT code searched for a lower electronic state, with the net spin free. The atoms were held in that search, so it can miss a state that is lower only once they have moved. At a charge of −4 that search didn't finish.", "With r²SCAN+rVV10, VASP also relaxed the states that are stable or nearly so in a larger supercell, of 114 atoms whose images lie 15.4 Å apart, and corrected them likewise. That changed their energies by +0.27 eV at +2, +0.20 eV at +1, +0.02 eV at 0, −0.20 eV at −1, −0.15 eV at −2 and −0.21 eV at −3. In that cell they and the perfect crystal were last relaxed with four k-points in place of one, which by itself changed their energies by up to 0.04 eV. HSE06 wasn't run in that cell, and its energies at those charges are given the same changes. A still larger cell might move a level by up to as much again, either way. Any other charge takes the change of the nearest one that was repeated.", "As the Fermi level rises through the gap, the defect's charge seems to go from 0 to −1, then −2, then −3. (0/−1) isn't settled, and came out 0.23 eV above the valence-band top and 0.98 eV below the conduction-band bottom. (−1/−2) isn't settled, and came out 0.72 eV above the valence-band top and 0.49 eV below the conduction-band bottom. (−2/−3) isn't settled, and came out 0.95 eV above the valence-band top and 0.26 eV below the conduction-band bottom. No positive state was found to be stable in the gap (though the crossing (+1/0) lies only 0.01 eV inside the valence band).", "Counting from the valence-band top, the study from r²SCAN+rVV10's energies, in HSE06's gap of 1.19 eV on r²SCAN's structure, has (+1/0) at 0.13 eV; (0/−1) at 0.36 eV; (−1/−2) at 0.80 eV; (−2/−3) at 1.11 eV. Not all of that study's levels are settled.", "At a charge of −2, with two unpaired electrons and 79% of the atoms' spin on five Mo, it has 6 Te at 2.82 Å, where Mo had 6 Te at 2.71 Å. At a charge of −1, with one unpaired electron and 87% of the atoms' spin on six Mo, it has 6 Te at 2.82 to 2.85 Å, where Mo had 6 Te at 2.71 Å. At a charge of −3, with one unpaired electron and 86% of the atoms' spin on six Mo, it has 6 Te at 2.80 to 2.82 Å, where Mo had 6 Te at 2.71 Å. At a charge of 0, with two unpaired electrons and 70% of the atoms' spin on six Mo, it has 6 Te at 2.78 to 2.91 Å, where Mo had 6 Te at 2.71 Å, and lies 0.3 Å off the site.", "The defect's own relaxation in HSE06 gained 0.08 eV at +2, 0.02 eV at +1, 0.04 eV at 0, 0.06 eV at −1, 0.02 eV at −2, 0.03 eV at −3 and 0.01 eV at −4.", "The following capture's numbers are only for information, and aren't settled, since its level isn't. At a charge of −2 the defect can capture a hole from the valence-band top, which frees 0.72 eV. The atoms then move, by 1.3 amu^½ Å in mass-weighted distance, and give 0.04 eV to phonons, so the emission peaks at 0.68 eV. They relax too little within the cell for the phonons' energy to be told from noise, but by a classical estimate the band is 0.11 eV wide at half its height at 300 K. As it came, that energy is 16 meV, for a Huang–Rhys factor of 2.4, which is only for information. The two states' parabolas cross 3.0 eV up, which is the classical barrier to capture without light. Any error in HSE06's gap passes into these energies.", "Each layer's mean position in its plane was held, since in a supercell one defect can make whole layers slide, as it couldn't in a large crystal. That near the conduction-band bottom, and at so high a charge, (−2/−3) may not lie in the gap at all, given the error of the correction for the cell's size."], "on DD-RSH-CAM": ["Our DFT code then relaxed the perfect cell and nine of the defect's structures in DD-RSH-CAM, on the same lattice but without dispersion forces. The perfect cell's atoms moved by up to 0.02 Å, which gained 0.09 eV, and the defect's structures were given the same moves beforehand. The valence-band top and the gap of 1.14 eV are DD-RSH-CAM's by our DFT code for the crystal's own cell, whose atoms were relaxed likewise, but on a k-mesh and with its symmetry kept. That widened the gap by 0.01 eV. DD-RSH-CAM's share of exact exchange falls from 100% at short range to 6% at long range, which is the inverse of the crystal's electronic permittivity, and is half way between at 0.4 Å. Where a band edge is made of d levels whose shell isn't full, DD-RSH-CAM's gap can be far too wide: by 1 to 3 eV in the monoxides from MnO to NiO (Liu et al., 2020, J. Phys.: Condens. Matter 32, 015502). In our tests it is 0.7 eV too wide in TiO₂, whose shell is empty, and in LiCoO₂, whose cobalt has no moment, it is 6.5 eV where HSE06 gives 4.2.", "A charge of −3 isn't counted, since in r²SCAN the last carrier at −3 lies on the host, and is repelled by the defect.", "At each structure's end our DFT code searched for a lower electronic state, with the net spin free. The atoms were held in that search, so it can miss a state that is lower only once they have moved. At a charge of −4 it found a state 0.27 eV lower, with a net moment of 2.0 μB, which isn't counted, since the host's atoms take moments in it.", "With r²SCAN+rVV10, VASP also relaxed the states that are stable or nearly so in a larger supercell, of 114 atoms whose images lie 15.4 Å apart, and corrected them likewise. That changed their energies by +0.27 eV at +2, +0.20 eV at +1, +0.02 eV at 0, −0.20 eV at −1, −0.15 eV at −2 and −0.21 eV at −3. In that cell they and the perfect crystal were last relaxed with four k-points in place of one, which by itself changed their energies by up to 0.04 eV. DD-RSH-CAM wasn't run in that cell, and its energies at those charges are given the same changes. A still larger cell might move a level by up to as much again, either way. Any other charge takes the change of the nearest one that was repeated.", "As the Fermi level rises through the gap, the defect's charge seems to go from 0 to −1, then −2, then −3. (0/−1) isn't settled, and came out 0.23 eV above the valence-band top and 0.91 eV below the conduction-band bottom. (−1/−2) isn't settled, and came out 0.70 eV above the valence-band top and 0.44 eV below the conduction-band bottom. (−2/−3) isn't settled, and came out 0.89 eV above the valence-band top and 0.25 eV below the conduction-band bottom. No positive state was found to be stable in the gap (though the crossing (+1/0) lies only 0.02 eV inside the valence band).", "Counting from the valence-band top, the study from r²SCAN+rVV10's energies, in HSE06's gap of 1.2 eV, has (+1/0) at 0.13 eV; (0/−1) at 0.36 eV; (−1/−2) at 0.80 eV; (−2/−3) at 1.11 eV. That puts (+1/0) 1.06 eV, (0/−1) 0.82 eV, (−1/−2) 0.39 eV and (−2/−3) 0.08 eV below HSE06's conduction-band bottom. Not all of that study's levels are settled.", "At a charge of −2, with two unpaired electrons and 85% of the atoms' spin on six Mo, it has 6 Te at 2.82 Å, where Mo had 6 Te at 2.71 Å. At a charge of −1, with one unpaired electron and 86% of the atoms' spin on six Mo, it has 6 Te at 2.81 to 2.86 Å, where Mo had 6 Te at 2.71 Å. At a charge of −3, with one unpaired electron and 85% of the atoms' spin on six Mo, it has 6 Te at 2.80 to 2.83 Å, where Mo had 6 Te at 2.71 Å. At a charge of 0, with two unpaired electrons and 72% of the atoms' spin on six Mo, it has 6 Te at 2.79 to 2.91 Å and 1 Mo at 3.40 Å, where Mo had 6 Te at 2.71 Å and 1 Mo at 3.54 Å, and lies 0.3 Å off the site.", "The defect's own relaxation in DD-RSH-CAM gained 0.06 eV at +2, 0.03 eV at +1, 0.04 eV at 0, 0.06 eV at −1, 0.02 eV at −2, 0.03 eV at −3 and 0.01 eV at −4.", "The following capture's numbers are only for information, and aren't settled, since its level isn't. At a charge of −2 the defect can capture a hole from the valence-band top, which frees 0.70 eV. The atoms then move, by 1.4 amu^½ Å in mass-weighted distance, and give 0.05 eV to phonons, so the emission peaks at 0.66 eV. They relax too little within the cell for the phonons' energy to be told from noise, but by a classical estimate the band is 0.12 eV wide at half its height at 300 K. As it came, that energy is 17 meV, for a Huang–Rhys factor of 2.7, which is only for information. The two states' parabolas cross 2.3 eV up, which is the classical barrier to capture without light. Any error in DD-RSH-CAM's gap passes into these energies.", "Each layer's mean position in its plane was held, since in a supercell one defect can make whole layers slide, as it couldn't in a large crystal. That near the conduction-band bottom, and at so high a charge, (−2/−3) may not lie in the gap at all, given the error of the correction for the cell's size."]}, "run_times": ["HSE06 single point, with a search for lower states, in our DFT code, 2 runs (54 atoms): 1,271 to 1,432 s each on 8 vCPUs (Intel Xeon).", "HSE06 relaxation, with a search for lower states, in our DFT code, 10 runs (54 atoms): 411 to 7,050 s each on 8 vCPUs (AMD EPYC, Intel Xeon).", "HSE06 band edges of the host in our DFT code (6 atoms): 5 s on 16 vCPUs (AMD EPYC).", "HSE06 relaxation of the host's own cell in our DFT code (6 atoms): 12 s on 8 vCPUs (AMD EPYC).", "HSE06 band edges of the host in our DFT code (6 atoms): 23 s on 8 vCPUs (Intel Xeon).", "DD-RSH-CAM single point, with a search for lower states, in our DFT code, 2 runs (54 atoms): 838 to 2,446 s each on 8 vCPUs (Intel Xeon).", "DD-RSH-CAM relaxation, with a search for lower states, in our DFT code, 10 runs (54 atoms): 408 to 12,332 s each on 8 vCPUs (AMD EPYC, Intel Xeon).", "DD-RSH-CAM band edges of the host in our DFT code (6 atoms): 8 s on 16 vCPUs (AMD EPYC).", "DD-RSH-CAM relaxation of the host's own cell in our DFT code (6 atoms): 12 s on 8 vCPUs (AMD EPYC).", "DD-RSH-CAM band edges of the host in our DFT code (6 atoms): 22 s on 8 vCPUs (Intel Xeon).", "HSE06 single point of a reference in our DFT code, 2 runs (1 to 2 atoms): 11 to 17 s each on 8 vCPUs (AMD EPYC).", "r²SCAN+rVV10 single point, with a search for lower states, in our DFT code, 6 runs (54 atoms): 415 to 981 s each on 8 vCPUs (AMD EPYC, Intel Xeon).", "r²SCAN+rVV10 single point of a reference in our DFT code, 2 runs (1 to 2 atoms): 4 to 5 s each on 8 vCPUs (AMD EPYC, Intel Xeon)."]}